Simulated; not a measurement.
{"series": "Interstitials at the perfect 60° dislocation (Ga core) in GaP", "what_changes": "the defect", "about": "These values are gathered from the members' own records, and the series may have further members that aren't given here. A pair of members is compared in the methods that have both. The methods disagree on it if two put it in opposite orders, each by more than any stated margin, and it's otherwise too close to tell if one is within that margin. Signs are counted likewise. A percentage is null where the mean size is within the margin. Agreement between methods doesn't show that they're right.", "quantities": [{"quantity": "the binding energy at the best place found, with the Fermi level at mid-gap unless a note says otherwise, in eV (positive for attraction)", "methods_and_checks": ["Plane-wave PAW DFT, on periodic arrays of dislocations 1 to 4 nm apart. r²SCAN relaxed the structures, and the other methods are single points. This kind of calculation missed its small check against measurements. In Si, r²SCAN binds neutral O 44% and neutral B 90% more strongly than measured, and neutral Au 53% more weakly, though measurements average over sites. A weaker check of sites, mostly against images of nitride alloys, passed with 9 of 10: in eight cases in GaN, AlN and diamond (four from one experiment) r²SCAN puts the solute on the observed side of the core, as its size alone would, and in GaN it picks the dislocation that gathers more Al, but not the one that gathers more Mg. Binding energies in other hosts, and the charge levels, are unchecked."], "members": [{"member": "H", "note": "Its charge is −1 at the core and +1 in the perfect crystal. Its record lists doubts.", "r²SCAN": 1.72, "HSE06": 1.49, "dielectric-dependent r²SCAN hybrid": 1.66}, {"member": "Li", "note": "Its charge is −1 at the core and +1 in the perfect crystal. Its record lists doubts.", "r²SCAN": 0.35, "HSE06": 0.08, "dielectric-dependent r²SCAN hybrid": 0.23}, {"member": "Be", "note": "Its charge is 0 at the core and +2 in the perfect crystal.", "r²SCAN": 1.8, "HSE06": 1.55, "dielectric-dependent r²SCAN hybrid": 1.71}, {"member": "O", "r²SCAN": 1.9, "HSE06": 1.85, "dielectric-dependent r²SCAN hybrid": 1.93}, {"member": "F", "note": "Its charge is −1 at the core and −1 in the perfect crystal. Its record lists doubts.", "r²SCAN": 1.58, "HSE06": 1.57, "dielectric-dependent r²SCAN hybrid": 1.61}, {"member": "Ni", "r²SCAN": 0.76, "HSE06": 0.67, "dielectric-dependent r²SCAN hybrid": 0.7}, {"member": "Cu", "note": "Its charge is −1 at the core and +1 in the perfect crystal. Its record lists doubts.", "r²SCAN": 0.93, "HSE06": 0.6, "dielectric-dependent r²SCAN hybrid": 0.77}, {"member": "Zn", "note": "Its charge is 0 at the core and +2 in the perfect crystal.", "r²SCAN": 2.0, "HSE06": 1.74, "dielectric-dependent r²SCAN hybrid": 1.9}], "agreement": {"margin": 0.03, "all methods": {"on_each_member's_sign": {"agree": 8, "disagree": 0}, "on_each_pair's_order": {"agree": 24, "disagree": 3, "too_close_to_tell": 1}}, "HSE06 against r²SCAN": {"on_each_member's_sign": {"agree": 8, "disagree": 0}, "on_each_pair's_order": {"agree": 24, "disagree": 3, "too_close_to_tell": 1}, "mean_difference": -0.186, "mean_absolute_difference_as_percent_of_the_mean_size": 13.5, "mean_absolute_difference_in_changes_between_members_as_percent_of_their_mean_size": 19.4}, "dielectric-dependent r²SCAN hybrid against r²SCAN": {"on_each_member's_sign": {"agree": 8, "disagree": 0}, "on_each_pair's_order": {"agree": 27, "disagree": 0, "too_close_to_tell": 1}, "mean_difference": -0.0663, "mean_absolute_difference_as_percent_of_the_mean_size": 5.9, "mean_absolute_difference_in_changes_between_members_as_percent_of_their_mean_size": 11.2}}}]}